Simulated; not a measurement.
{"formula": "TiMnCo2Ir2In2", "space_group": "P-4m2", "property": "Mössbauer parameters", "of": {"nucleus": "193Ir"}, "method": {"name": "r²SCAN", "program": "dft", "known_error": "These runs use the DFT code's usual PAW data, as the ground state did."}, "notes": ["The hyperfine field rests on the calculated magnetic order, leaves out its orbital and dipolar parts, which can be as large, and isn't given as a value. It has hardly been tested at this nucleus, and may be several times off.", "Spin–orbit coupling is left out, which can move the gradients at and beside Ir and In. In our tests it moved some heavy elements' by next to nothing, and Bi's in Bi₂Se₃ by over half.", "The gradients are those of the magnetic state, whose order, uneven filling of the orbitals or slight distortion can give a site a gradient or an asymmetry that the structure's symmetry forbids.", "Where the asymmetry is near 1, the signs and Vzz's axis say little.", "The remaining notes are on the crystal's structure and ground state.", "r²SCAN puts the magnetic metals Cr, Fe and Co too low in energy beside many of their compounds, so one that has been made can seem unstable, most of all where that element is among its competing phases.", "r²SCAN can give a metal moments that are too large, or that the real one lacks, and can choose the wrong order."], "structure": {"cell": {"a": 4.348, "c": 6.287}, "sites": [["Ti", "1a", 0, 0, 0], ["Mn", "1c", 0.5, 0.5, 0.5], ["Co", "2g", 0, 0.5, 0.2521], ["Ir", "2g", 0, 0.5, 0.7523], ["In", "1b", 0.5, 0.5, 0], ["In", "1d", 0, 0, 0.5]], "relaxed_in": "r²SCAN", "starting_structure": "a calculated one from the Open Quantum Materials Database"}, "values": {"sites": {"Ir": {"isomer_shift_mm_per_s": 0.19, "quadrupole_splitting_mm_per_s": -0.94, "Vzz_1e21_V_per_m2": -5.39, "asymmetry": 0.89, "Vzz_axis": "at right angles to c", "contact_hyperfine_field_T": null}}}, "ground_state": {"method": "r²SCAN", "program": "dft", "energy_above_hull_meV_per_atom": 76, "magnetic_order": "ferromagnetic"}, "notes_on_the_results": {"notes": ["The parameters are for atoms at rest. Velocities are for the γ ray of 73 keV. The splitting has the sign of eQVzz, for the ground level's tabulated quadrupole moment Q of +751 mb (Stone, IAEA, INDC(NDS)-0833, 2021).", "At Ir the calculation gives a contact hyperfine field of −30.0 T, counted as positive along the crystal's net spin moment.", "By Löwdin's projections in the DFT code, Ir's d orbitals hold 8.20 electrons, and dxy + dx²−y² − (dxz + dyz)/2 − dz² is −0.04, with z along the axis of Vzz. These counts move charge from anions to cations, so they compare only between sites with like neighbours, and to about 0.03 electron. A positive imbalance makes Vzz more positive, but uneven p orbitals, which aren't counted, often outweigh it.", "The isomer shift is against Ir metal, from the density at the nucleus by a straight line that is fitted to the measured shifts of 7 sites. So few sites make the known error itself unsure, and five of them are complex ions, which we calculated in salts of our own choice."]}, "run_times": {"this_property": ["r²SCAN single point with electric field gradients (8 atoms, 3,388 k-points, spin-polarised): 2.6 min on 16 vCPUs (Intel Xeon).", "r²SCAN single point with electric field gradients on a coarser k-mesh as a check (8 atoms, 1,620 k-points, spin-polarised): 6.2 min on 4 vCPUs (Intel Xeon).", "r²SCAN single point (8 atoms, 768 k-points, spin-polarised): 1.9 min on 4 vCPUs (AMD EPYC).", "Together these used 74 vCPU-minutes."]}}